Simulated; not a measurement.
{"formula": "SiAsTe3", "space_group": "R-3", "property": "refractive index and optical absorption", "method": {"name": "r²SCAN+rVV10 by independent particles, moved to HSE06's gap, without excitons, local fields, phonons or spin–orbit coupling", "program": "dft", "known_error": "In our tests on 54 crystals with direct gaps over 1.2 eV, it missed the refractive index measured below the gap by 3% on average, while Abbe numbers were about a quarter too high, and absorption near the edge was often only half the measured."}, "notes": ["Local fields would lower the index and the absorption most for light polarised perpendicular to its layers. In our tests on four layered semiconductors, that index less the one within the layers was 0.2 to 0.6 too high, so a large birefringence may be half the real one, and a small one many times too small or of the wrong sign. If p, d or f levels of Te form a band edge, spin–orbit coupling mixes them, which can brighten a weak or forbidden transition, though not one that parity forbids.", "The onsets share the error of HSE06's gap. In our tests on 150 semiconductors to which it gave 1 to 4 eV, HSE06 missed the measured gap by 0.3 eV on average, and was up to about 1 eV too narrow in ionic ones.", "Coordinates of k are in the reciprocal axes of the conventional cell.", "The remaining notes are on the crystal's structure and ground state.", "Without spin–orbit coupling, a narrow gap in r²SCAN+rVV10 of a compound of Sb, Te, Hg or Tl can be too wide as well as too narrow.", "With spin–orbit coupling a gap in r²SCAN+rVV10 is usually too narrow, so it needn't be nearer the real one than the gap without."], "caution": "Some of these results are doubtful; see the notes after them.", "structure": {"cell": {"a": 6.964, "c": 21.239}, "sites": [["Si", "6c", 0, 0, 0.0537], ["As", "6c", 0, 0, 0.3317], ["Te", "18f", 0.0026, 0.3488, 0.9128]], "relaxed_in": "r²SCAN+rVV10", "starting_structure": "a guess, made by putting other elements into another crystal's structure, and relaxing or resizing it with learned potentials"}, "values": {"refractive_index_at_long_wavelengths": 4.32, "electronic_permittivity": 18.7, "refractive_index_at_589_nm": 5.28, "refractive_index_at_589_nm_by_polarisation": {"across c": 5.19, "along c": 5.63}, "birefringence_at_long_wavelengths": 0.593, "birefringence_at_589_nm": 0.447, "abbe_number": null, "onset_of_direct_absorption_at_1_per_μm_eV": 1.29, "onset_above_band_gap_eV": 0.26, "onset_of_direct_absorption_at_10_per_μm_eV": 1.58, "direct_absorption_at_589_nm_per_μm": 46, "efficiency_of_an_ideal_solar_cell_0.5_μm_thick_by_direct_absorption_percent": 25.4}, "ground_state": {"method": "r²SCAN+rVV10", "program": "dft", "energy_above_hull_meV_per_atom": 2, "magnetic_order": "none"}, "notes_on_the_results": {"notes": ["Every transition is moved up by 0.26 eV, which makes the least direct gap 1.15 eV, as in HSE06. The band gap in HSE06 is 1.03 eV, and without phonons nothing is absorbed between the two.", "The transition across r²SCAN+rVV10's least direct gap, at the zone-boundary point k = (0, 0, 1.5), is weak: its Kane energy 2|p|²/m is 1.0 eV, as a mean over polarisations (0.00 across c and 3.0 along c). The first transition at that point whose mean Kane energy is 1 eV or more lies 0.61 eV higher.", "The polarisations' onsets lie close together: their spread, from where one reaches 1 per μm to where all do, is 0.07 eV.", "Up to 8 eV, the mean ε₂, smoothed, has peaks of 29 at 2.6 eV, 7.4 at 5.6 eV and 5.4 at 7.0 eV.", "Light of 589 nm lies above the direct gap, so the index there is the real part of a complex one, which we haven't tested and which can change fast with the wavelength. The mean index doesn't rise from 656 nm to 486, where it is 5.27 and 4.75, so it has no Abbe number.", "Sunlight (AM1.5G) offers 46.7 mA/cm² above the band gap of 1.03 eV, of which a film 500 nm thick on a mirror, with no reflection at its front, absorbs 37.6. With only the radiative loss of a perfect absorber with that gap, a film's efficiency would be 25.4%.", "Spin–orbit coupling, which is left out, narrows the least direct gap by 0.22 eV, and may move the onsets by as much."]}, "run_times": {"this_property": ["HSE06 single point with band energies (10 atoms, 4×4×4 k-mesh, bands at 2 k-points): 1.7 min on 16 vCPUs (Intel Xeon).", "r²SCAN+rVV10 single point with independent-particle optics, 2 runs (10 atoms, 100 k-points): 37 s (1 k-point for the optics, 17 empty bands) and 13 min (53 empty bands) on 4 vCPUs (Intel Xeon).", "Together these used 84 vCPU-minutes."]}}